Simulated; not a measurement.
{"formula": "PtAuSn2", "space_group": "P-3m1", "property": "electric field gradients and quadrupole couplings", "method": {"name": "r²SCAN", "program": "dft", "known_error": "These runs use's own PAW data, which differ from the ground state's."}, "notes": ["The gradients are for atoms at rest. Vzz is the tensor's principal value of largest size. A coupling is the size of eQVzz/h, for the isotope's tabulated quadrupole moment Q (Stone, IAEA, INDC(NDS)-0833, 2021).", "Spin–orbit coupling is left out, which can move the gradients at and beside Pt, Au and Sn. In our tests it moved some heavy elements' by next to nothing, and Bi's in Bi₂Se₃ by over half.", "We haven't compared a gradient at Pt with measurement, so the known error doesn't cover it."], "caution": "Some of these results are doubtful; see the notes after them.", "structure": {"cell": {"a": 4.23, "c": 5.548}, "sites": [["Pt", "1a", 0, 0, 0], ["Au", "1b", 0, 0, 0.5], ["Sn", "2d", "1/3", "2/3", 0.2287]], "relaxed_in": "r²SCAN", "starting_structure": "a calculated one from the Open Quantum Materials Database"}, "values": {"sites": {"Pt": {"Vzz_1e21_V_per_m2": -8.17, "asymmetry": 0.0}, "Au": {"Vzz_1e21_V_per_m2": -22.0, "asymmetry": 0.0, "Vzz_axis": "along c (towards a neighbouring Pt)", "isotope": "197Au", "quadrupole_coupling_size_MHz": 291, "highest_NQR_line_MHz": 145}, "Sn": {"Vzz_1e21_V_per_m2": 4.16, "asymmetry": 0.0}}}, "ground_state": {"method": "r²SCAN", "program": "dft", "energy_above_hull_meV_per_atom": 12, "magnetic_order": "none"}, "notes_on_the_results": {"notes": ["By Löwdin's projections in the DFT code, Au's d orbitals hold 9.61 electrons, and dxy + dx²−y² − (dxz + dyz)/2 − dz² is +0.02, with z along the axis of Vzz. These counts move charge from anions to cations, so they compare only between sites with like neighbours, and to about 0.03 electron. A positive imbalance makes Vzz more positive, but uneven p orbitals, which aren't counted, often outweigh it.", "The gradient at Pt is what is left of large parts that cancel.", "The gradient at Au is less sure than the known error says. Those of linear gold(I) were 11 to 38% too small, and those of square-planar gold(III) up to 1.9 mm/s off, most of all where the measured one is near zero.", "At Pt and Sn, a coarser mesh of k-points may change the gradient by up to a quarter, or by 0.04 × 10²¹ V/m² where it is small."]}, "run_times": {"this_property": ["r²SCAN single point with electric field gradients (4 atoms, 13,122 k-points): 65 s on 4 vCPUs (Intel Xeon).", "r²SCAN single point with electric field gradients on a coarser k-mesh as a check (4 atoms, 5,445 k-points): 46 s on 4 vCPUs (Intel Xeon).", "r²SCAN single point (4 atoms, 2,916 k-points): 23 s on 4 vCPUs (AMD EPYC).", "Together these used 8.9 vCPU-minutes."]}}